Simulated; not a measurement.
{"formula": "Ag4SF", "space_group": "P-1", "property": "band gap", "method": {"name": "HSE06, without phonons or spin–orbit coupling, but for the values that name the coupling", "program": "dft", "known_error": "In our tests on 80 compounds of Cu or Ag, HSE06 missed the measured gap by 0.35 eV on average, and was usually too narrow."}, "notes": ["Coordinates of k are in the reciprocal axes of the conventional cell."], "structure": {"cell": {"a": 6.094, "b": 6.18, "c": 6.79, "alpha": 64.32, "beta": 73.22, "gamma": 63.03}, "sites": [["Ag", "2i", 0.0236, 0.2287, 0.1114], ["Ag", "2i", 0.0691, 0.2339, 0.6889], ["Ag", "2i", 0.3118, 0.8361, 0.4829], ["Ag", "2i", 0.3629, 0.7828, 0.0147], ["S", "2i", 0.2783, 0.3002, 0.2865], ["F", "2i", 0.3477, 0.4232, 0.7201]], "relaxed_in": "r²SCAN", "starting_structure": "a calculated one from the Alexandria database"}, "values": {"band_gap_eV": 0.46, "gap_type": "indirect", "valence_top_at": "zone-boundary point k = (0, 0.5, 0)", "conduction_bottom_at": "zone-boundary point k = (0, 0.5, 0.5)", "least_direct_gap_eV": 1.14, "least_direct_gap_at": "zone-boundary point k = (0, 0.5, 0.5)", "band_gap_with_spin_orbit_eV": 0.46}, "ground_state": {"method": "r²SCAN", "program": "dft", "energy_above_hull_meV_per_atom": 29, "band_gap_eV": 0.16, "magnetic_order": "none"}, "notes_on_the_results": {"notes": ["Spin–orbit coupling doesn't change the gap in r²SCAN on this structure, and so is taken not to change HSE06's."]}, "run_times": {"this_property": ["HSE06 single point with band energies (12 atoms, 80 k-points, bands at 8 k-points): 41 s on 16 vCPUs (AMD EPYC).", "HSE06 single point (12 atoms, 80 k-points): 30 s on 16 vCPUs (AMD EPYC).", "r²SCAN+SOC single point with band energies (12 atoms, 80 k-points, with a search for the band edges over many further k-points): 30 s on 16 vCPUs (AMD EPYC).", "Together these used 27 vCPU-minutes.", "Of these, the runs added for a study of the band edges with spin–orbit coupling (methods run: r²SCAN+SOC) used 8.0 vCPU-minutes.", "A calculation may also rest on runs that weren't added for it."]}}